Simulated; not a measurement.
{"formula": "Ru2NbAl", "space_group": "Fm-3m", "property": "surface energy and work function", "of": {"face": "(1 1 1)", "termination": "half a plane of Nb, with Ru at 0.89 Å beneath it as cut"}, "method": {"name": "r²SCAN on a slab", "program": "dft", "known_error": "In our r²SCAN tests, work functions were 0.2 eV too low on average and up to 0.7 (37 faces of 16 crystals), and five elements' mean surface energies within 21% of measurement; compounds' are untested."}, "notes": ["The surface stress is rough: in our test on one face of a metal, it went from 0.8 to 1.9 N/m with the mesh and the thickness.", "The cut leaves half of one plane on each side, and a face that ends in a whole plane can have very different values.", "The cut breaks 24.4 Ru–Nb (2.66 Å), 18.3 Nb–Al (3.08 Å), 18.3 Ru–Ru (3.08 Å) and 12.2 Ru–Al (2.66 Å) bonds per nm², for the two new faces together.", "The slab is bare and stoichiometric. A learned potential (PET-OMat) chose its cut and starting positions, from which r²SCAN relaxed it. A reconstruction may have been missed, and no other thickness was tried."], "structure": {"cell": {"a": 6.154}, "sites": [["Ru", "8c", 0.25, 0.25, 0.25], ["Nb", "4a", 0, 0, 0], ["Al", "4b", 0.5, 0.5, 0.5]], "relaxed_in": "r²SCAN", "starting_structure": "a measured one from the Crystallography Open Database", "slab": {"atoms": 32, "thickness_A": 14.2, "surface_cell": {"a": 4.35, "b": 7.54, "gamma": 90.0}}}, "values": {"surface_energy_J_per_m2": 3.33, "work_function_eV": 3.42, "tensile_surface_stress_averaged_over_directions_N_per_m": 2.2, "outer_atoms_move_out_from_slab_middle_A": {"Nb": -0.22}}, "ground_state": {"method": "r²SCAN", "program": "dft", "energy_above_hull_meV_per_atom": 0, "magnetic_order": "none"}, "notes_on_the_results": {"notes": ["Another cut of this face gives 3.37 J/m², as the mean of its two sides.", "Another cut of this face gives 3.33 J/m², as the mean of its two sides."]}, "run_times": {"this_property": ["The learned potential PET-OMat, first guess at the structure, which DFT may not use (4 atoms): 9 s on 4 vCPUs (AMD EPYC).", "The learned potential PET-OMat, screening and relaxations of candidate slabs, 3 runs (at most 112 atoms): from 19 s (1 face) to 61 s (8 faces) on 16 vCPUs, summing to 1.8 min.", "r²SCAN relaxation in a fixed cell, 6 runs (cell with vacuum): from 16 s (16 atoms, 81 k-points, 5 steps) to 78 s (32 atoms, 45 k-points, 6 steps) on 16 vCPUs (AMD EPYC), summing to 3.8 min.", "r²SCAN single point, 6 runs: from 16 s (20 atoms, 169 k-points, cell with vacuum) to 1.8 min (32 atoms, 104 k-points, cell with vacuum) on 16 vCPUs, summing to 5.1 min.", "r²SCAN single point, 5 runs: from 15 s (4 atoms, 3,211 k-points) to 58 s (4 atoms, 3,510 k-points) on 4 vCPUs (AMD EPYC), summing to 3.2 min.", "Together these used 3.1 vCPU-hours.", "These runs were for 6 cuts of its faces together."]}}